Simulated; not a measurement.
{"formula": "Ag2GaBO4", "space_group": "I-4", "property": "Seebeck coefficient against doping and temperature", "of": {"carriers": "holes"}, "method": {"name": "Boltzmann equation at a constant relaxation time, on r²SCAN's bands with spin–orbit coupling", "program": "The DFT code and BoltzTraP2 26.3.1", "known_error": "In our tests on 18 doped crystals with gaps under 1 eV in r²SCAN, it missed 76 measured coefficients by 24 μV/K in the median, and nine in ten by under 100."}, "notes": ["BoltzTraP2 interpolated the bands from 238 k-points that symmetry leaves distinct, and misses further points near the edges by about 1 meV.", "Each mass is that of one parabolic band with as many holes and the same conductivity or Seebeck coefficient. Those are of the holes alone, and count the undoped crystal's own among them.", "The values without an axis are for grains of all orientations side by side.", "While one sign of carrier conducts, the coefficient depends on how the relaxation time changes with energy, and not on its length. The second set of values has scattering in proportion to the density of states, which in doped crystals missed measurements by more, nearly always falling short, and sometimes had the wrong sign.", "Doping only moves the Fermi level in the static crystal's bands, which is crude at 10²¹ per cm³. Phonon drag and polarons are left out, and whether the crystal can be so doped or so heated isn't calculated.", "The remaining notes are on the crystal's structure and ground state.", "r²SCAN puts Cu's and Ag's filled d levels too high, so such a compound's gap is typically 0.8 to 1.5 eV too narrow, and can close."], "caution": "Some of these results are doubtful; see the notes after them.", "values": {"net_doping_per_cm3": [1e+18, 1e+19, 1e+20, 1e+21], "seebeck_coefficient_microvolt_per_K": {"300 K": [792, 594, 397, 208], "600 K": [795, 650, 452, 254], "900 K": [-382, 348, 473, 278]}, "seebeck_coefficient_with_scattering_by_density_of_states_microvolt_per_K": {"300 K": [704, 506, 312, 145], "600 K": [-653, 529, 419, 229], "900 K": [-451, -572, 41, 265]}, "seebeck_coefficient_by_axis_microvolt_per_K": {"a": {"300 K": [790, 592, 395, 206], "600 K": [801, 651, 453, 254], "900 K": [-367, 380, 477, 282]}, "c": {"300 K": [797, 599, 402, 212], "600 K": [775, 649, 452, 252], "900 K": [-416, 249, 460, 266]}}, "conductivity_over_relaxation_time_1e18_per_ohm_m_s": {"300 K": [0.0064, 0.064, 0.63, 6.0], "600 K": [0.0049, 0.047, 0.47, 4.5], "900 K": [0.074, 0.05, 0.37, 3.6]}, "conductivity_over_relaxation_time_by_axis_1e18_per_ohm_m_s": {"a": {"300 K": [0.0074, 0.074, 0.74, 7.0], "600 K": [0.0056, 0.055, 0.54, 5.2], "900 K": [0.077, 0.057, 0.43, 4.2]}, "c": {"300 K": [0.0042, 0.042, 0.42, 4.1], "600 K": [0.0034, 0.032, 0.32, 3.1], "900 K": [0.067, 0.037, 0.25, 2.4]}}, "undoped_seebeck_coefficient_microvolt_per_K": {"600 K": -610, "900 K": -413}, "undoped_seebeck_coefficient_with_scattering_by_density_of_states_microvolt_per_K": {"600 K": -658, "900 K": -418}, "undoped_seebeck_coefficient_by_axis_microvolt_per_K": {"a": {"600 K": -598, "900 K": -405}, "c": {"600 K": -636, "900 K": -430}}, "undoped_conductivity_over_relaxation_time_1e18_per_ohm_m_s": {"600 K": 0.0036, "900 K": 0.1}, "undoped_conductivity_over_relaxation_time_by_axis_1e18_per_ohm_m_s": {"a": {"600 K": 0.0037, "900 K": 0.11}, "c": {"600 K": 0.0033, "900 K": 0.095}}, "undoped_carriers_of_each_sign_per_cm3": {"600 K": 4.2e+16, "900 K": 1.3e+18}, "fermi_level_below_the_valence_band_top_eV": {"300 K": [-0.17, -0.11, -0.05, 0.02], "600 K": [-0.4, -0.28, -0.16, -0.04], "900 K": [-0.6, -0.47, -0.29, -0.11]}, "conductivity_mass_in_electron_masses": {"300 K": [4.4, 4.4, 4.5, 4.7], "600 K": [6.0, 6.0, 6.0, 6.2], "900 K": [7.6, 7.6, 7.6, 7.9]}, "seebeck_mass_in_electron_masses": {"300 K": [10, 10, 10, 10], "600 K": [7.9, 7.9, 7.8, 7.5], "900 K": [6.4, 6.4, 6.3, 6.1]}, "highest_power_factor_over_relaxation_time_1e10_W_per_m_K2_s": {"300 K": 26, "600 K": 29, "900 K": 28}, "doping_at_that_power_factor_per_cm3": {"300 K": 1e+21, "600 K": 1e+21, "900 K": 1e+21}, "seebeck_coefficient_at_that_power_factor_microvolt_per_K": {"300 K": 208, "600 K": 254, "900 K": 278}, "gap_of_these_bands_eV": 0.86}, "structure": {"cell": {"a": 4.894, "c": 7.507}, "sites": [["Ag", "2a", 0, 0, 0], ["Ag", "2c", 0, 0.5, 0.25], ["Ga", "2b", 0, 0, 0.5], ["B", "2d", 0, 0.5, 0.75], ["O", "8g", 0.1277, 0.2842, 0.6385]], "relaxed_in": "r²SCAN", "starting_structure": "a calculated one from the Alexandria database"}, "ground_state": {"method": "r²SCAN", "program": "dft", "energy_above_hull_meV_per_atom": 77, "magnetic_order": "none"}, "notes_on_the_results": {"notes": ["The undoped crystal's own electrons and holes change the coefficient by 10 μV/K or more up to 10¹⁸ per cm³ at 600 K and up to 10¹⁹ at 900 K, and the second set's often at heavier doping and lower temperature too. Those values, of which some even have their sign reversed, hang on the gap, and on giving electrons and holes the same relaxation time. r²SCAN usually makes a gap too narrow. HSE06 gives these bands a gap of 2.03 eV.", "The bands have a gap of 0.86 eV, against a gap of 0.91 eV without spin–orbit coupling.", "Within 0.3 eV of their top, the valence bands have maxima at a point near k = (0.25, 0.66, 0.01) (4 valleys, in one spin–orbit branch), at a point near k = (0.25, 0.67, 0) (4 valleys, in one spin–orbit branch, 0.04 eV lower), at the zone-boundary point k = (0.5, 0, 0.5) (4 valleys, in one spin–orbit branch, 0.05 eV lower), at a point near k = (0.51, 0.02, 0.01) (4 valleys, in one spin–orbit branch, 0.25 eV lower) and further off at other points. Here k is in the reciprocal axes of the conventional cell. Valleys with a barrier of under 15 meV between them count as one. Where the coupling parts the spins, a valley that is named for a point may lie beside it.", "The undoped values hang on the gap, and the coefficient above all on the assumption that electrons and holes have the same relaxation time. At 600 K they hold only for a perfect crystal, since a real one's defects can outnumber so few carriers. At 600 K the coefficient can be tens of μV/K off, since the sums count no state over 18 kT from the Fermi level. At 300 K the gap is too wide for the sums to give them.", "The highest power factor is sought among the dopings of 10¹⁷ to 10²¹ per cm³ that give the coefficient the carriers' own sign, and leave the Fermi level within 0.5 eV of the gap. At 300, 600 and 900 K it is still rising at one of those limits."]}, "run_times": {"this_property": ["r²SCAN+SOC single point with band energies, 3 runs (8 atoms, 6×6×6 k-mesh): from 10 s (bands at 21 k-points) to 18 s (bands at 190 k-points) on 16 vCPUs (AMD EPYC), summing to 39 s.", "BoltzTraP2, band interpolation and Boltzmann transport (8 atoms, 12 bands, 238 irreducible k-points): 13 s on 4 vCPUs (AMD EPYC).", "BoltzTraP2, band interpolation and search for valleys (8 atoms, 12 bands, 238 irreducible k-points): 4 s on 4 vCPUs (AMD EPYC).", "Together these used 12 vCPU-minutes."]}}